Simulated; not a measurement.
{"formula": "FrPbF3", "space_group": "R3c", "property": "refractive index and optical absorption", "method": {"name": "r²SCAN with spin–orbit coupling, by independent particles, with the shift that would give HSE06's gap without the coupling, and without excitons, local fields or phonons", "program": "dft", "known_error": "In our tests it missed 15 measured gaps of compounds of Tl, Pb or Bi by 0.4 eV on average, mostly too low, and eight refractive indices were 4% too high."}, "notes": ["Each transition is smeared by 0.1 eV, which limits how well an onset is placed.", "In our tests on five halides of Tl or Pb, HSE06's gap with the coupling was 0.4 to 1.0 eV narrower than the measured one.", "The remaining notes are on the crystal's structure and ground state.", "Nearly all the compounds of Fr from which the hull is built are copies of like elements' compounds, so a missing competing phase is likelier than usual.", "Without spin–orbit coupling, the gap in r²SCAN of a halide of Tl or Pb is typically about 10% too narrow.", "With spin–orbit coupling a gap in r²SCAN is usually too narrow, so it needn't be nearer the real one than the gap without."], "values": {"refractive_index_at_long_wavelengths": 1.68, "electronic_permittivity": 2.84, "refractive_index_at_589_nm": 1.73, "birefringence_at_long_wavelengths": 0.002, "birefringence_at_589_nm": 0.0, "abbe_number": 20, "onset_of_direct_absorption_at_1_per_μm_eV": 3.45, "onset_above_band_gap_eV": 0.03, "onset_of_direct_absorption_at_10_per_μm_eV": 4.83, "direct_absorption_at_589_nm_per_μm": 0, "efficiency_of_an_ideal_solar_cell_0.5_μm_thick_by_direct_absorption_percent": 1.3}, "structure": {"cell": {"a": 6.931, "c": 16.369}, "sites": [["Fr", "6a", 0, 0, 0], ["Pb", "6a", 0, 0, 0.2488], ["F", "18b", 0.0332, 0.4797, 0.005]], "relaxed_in": "r²SCAN", "starting_structure": "a guess, made by putting other elements into another crystal's structure, with its cell estimated from like compounds, by learned potentials and a fit to DFT's volumes"}, "ground_state": {"method": "r²SCAN", "program": "dft", "energy_above_hull_meV_per_atom": 0, "magnetic_order": "none"}, "notes_on_the_results": {"notes": ["Every transition is moved up by 0.64 eV, which without the coupling would make the least direct gap 4.47 eV, as in HSE06. The coupling narrows r²SCAN's least direct gap by 1.03 eV, to 2.79 eV, which the shift makes 3.44 eV. It narrows r²SCAN's band gap by 1.05 eV, and the same change turns the 4.47 eV in HSE06 into 3.42 eV.", "Up to 10 eV, the mean ε₂, smoothed by 0.1 eV, has peaks of 2.9 at 6.0 eV, 2.1 at 7.7 eV and 1.9 at 9.2 eV.", "Without the coupling, by the same functional and shift, absorption would reach 1 per μm at 4.47 eV, which is at its band gap of 4.47 eV; the index at 589 nm would be 1.76; the Abbe number would be 30.4; a film's efficiency would be 0.0%."]}, "run_times": {"this_property": ["r²SCAN single point (10 atoms, 50 k-points): 6 s on 4 vCPUs (AMD EPYC).", "HSE06 single point with band energies (10 atoms, 3×3×3 k-mesh, bands at 1 k-point): 13 s on 16 vCPUs (Intel Xeon).", "r²SCAN+SOC single point with band energies (10 atoms, 50 k-points, with a search for the band edges over many further k-points): 1.9 min on 16 vCPUs (Intel Xeon).", "r²SCAN+SOC single point with independent-particle optics (10 atoms, 80 k-points, 5,120-point k-mesh for the optics, 86 empty bands): 27 min on 16 vCPUs (Intel Xeon).", "r²SCAN single point with independent-particle optics (10 atoms, 80 k-points, 5,120-point k-mesh for the optics, 43 empty bands): 3.0 min on 16 vCPUs (AMD EPYC).", "r²SCAN single point with independent-particle optics (10 atoms, 4×4×4 k-mesh, 43 empty bands, k·p interpolation between the k-points): 92 s on 4 vCPUs (AMD EPYC).", "Together these used 8.7 vCPU-hours."]}}